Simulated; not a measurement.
{"formula": "Mn3Pd12Ag", "space_group": "P4/mmm", "property": "altermagnetism and spin splitting", "method": {"name": "r²SCAN", "program": "dft", "known_error": "Its classing of a given order agreed with a second analysis for all 137 antiferromagnets in our tests, so it is as sure as the calculated order and structure."}, "notes": ["The remaining notes are on the crystal's structure and ground state.", "r²SCAN can give a metal moments that are too large, or that the real one lacks, and can choose the wrong order."], "caution": "The crystal's structure or ground state is in some doubt; see the notes after the results.", "values": {"is_altermagnet": false, "largest_spin_moment_within_a_sphere_μB": 4.2}, "structure": {"cell": {"a": 3.913, "c": 15.688}, "sites": [["Mn", "1a", 0, 0, 0], ["Mn", "2g", 0, 0, 0.2483], ["Pd", "1c", 0.5, 0.5, 0], ["Pd", "1d", 0.5, 0.5, 0.5], ["Pd", "2h", 0.5, 0.5, 0.2476], ["Pd", "4i", 0, 0.5, 0.124], ["Pd", "4i", 0, 0.5, 0.3709], ["Ag", "1b", 0, 0, 0.5]], "relaxed_in": "r²SCAN", "starting_structure": "a calculated one from the Alexandria database"}, "ground_state": {"method": "r²SCAN", "program": "dft", "energy_above_hull_meV_per_atom": 8, "magnetic_order": "antiferromagnetic", "kind_of_order_is_decided_in_this_method": false}, "notes_on_the_results": {"notes": ["In the calculated order, spins are parallel out to 7.83 Å, and opposed in all of the Mn2–Mn2 pairs at 7.90 Å and in none at 8.72 Å. An element's sites are numbered as they come in the structure. The real crystal's pattern can be another.", "It isn't an altermagnet, since a translation takes one spin's atoms to the other's, which makes the two spins' bands the same at every k-point. None of the orders that were searched is one.", "The remaining notes are on the crystal's structure and ground state.", "The magnetic order is undecided, since the lowest states are too close to rank with confidence."]}}